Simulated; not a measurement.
{"formula": "TaB", "space_group": "Cmcm", "property": "lattice thermal conductivity", "of": {"temperature_K": 600}, "method": {"name": "the phonons' Boltzmann equation with three-phonon, four-phonon and isotope scattering but none by electrons, and wave-like tunnelling between branches, on forces from r²SCAN", "program": "The DFT code, phono3py 4.13 and FourPhonon 1.3, with our own scripts for the force constants", "known_error": "In our test on six metals, against the lattice's part in published calculations that have the electrons' scattering, three came within 15% and three were about 2 to 4 times too high, and four carbides and nitrides that we checked for their high values were 4 to 9 times too high."}, "notes": ["The conductivity is a mean over directions, for the perfect lattice as it is at 0 K, whether or not that survives to this temperature.", "The force constants were fitted to the forces in 128 randomly displaced supercells, without the long-range forces of Born charges, which need a gap.", "In r²SCAN the crystal has no gap, or one of under 0.1 eV. Heat that electrons carry, which is most of a good metal's, is left out, and so is their scattering of phonons. In our test, InAs, InSb and black phosphorus, whose calculated gaps are under 0.1 eV, came within 13% of their measured conductivities. Cu, TiC and θ-TaN came within 15% of the lattice's part in published calculations that have that scattering, but W was 4 times as high. Al was about 2 to 3.5 times as high as published even without it.", "The strongest bonds set the cubic forces' share, which says little of a loosely held atom.", "The carriers' medians are weighted by the heat that each mode carries, and that of the free path needn't be the product of the other two. These medians follow whichever modes still carry the heat, so more scattering can raise them.", "Branches are counted from the lowest at each wavevector.", "The phonons' mesh has 4,046 wavevectors, and a listed mode's share of the heat is that of all its equivalent wavevectors together. The modes nearest Γ also stand for the longer waves that the mesh misses, so their shares, and those of the lowest frequencies, depend on the mesh. The four-phonon rates are sampled at random, so the lifetime and share of a mode that is scattered mostly that way can be far off.", "The grains' walls are taken to scatter every phonon.", "The heat capacity and the diffusivity too are the vibrations' alone.", "The supercells' electrons are smeared by 0.2 eV, which weakens any anomaly that comes from the Fermi surface.", "Wavevectors q are in the reciprocal axes of the conventional cell.", "The values leave out spin–orbit coupling."], "caution": "Some of these results are doubtful; see the notes after them.", "values": {"conductivity_W_per_m_K": 52, "conductivity_by_axis_W_per_m_K": {"a": 52, "b": 41, "c": 64}, "isotopically_pure_conductivity_W_per_m_K": 53, "conductivity_in_100_nm_grains_W_per_m_K": 27, "lattice_thermal_diffusivity_mm2_per_s": 15, "isochoric_heat_capacity_MJ_per_m3_K": 3.39, "heat_carriers": {"median_free_path_nm": 91, "median_speed_km_per_s": 2.4, "median_lifetime_ps": 35, "percent_of_heat_capacity_that_carries_half_the_heat": 7.0}, "frequency_below_which_heat_is_carried_cm-1": {"50%": 152, "90%": 198}, "percent_of_heat_by_frequency_cm-1": {"0 to 50": 5, "50 to 75": 6, "75 to 100": 8, "100 to 125": 12, "125 to 150": 17, "150 to 175": 24, "175 to 200": 19, "200 to 225": 7, "over 225": 1}, "percent_of_heat_by_branch": {"1": 21, "2": 19, "3": 29, "4": 10, "5": 14, "6": 5, "7 to 12": 1}, "modes_that_carry_the_most_heat": [{"branch": 3, "at": "q = (0, 1/7, 0)", "equivalent_wavevectors": 2, "frequency_cm-1": 35, "speed_km_per_s": 6.3, "lifetime_ps": 130, "percent_of_heat": 0.9}, {"branch": 3, "at": "q = (1/17, 0, 0)", "equivalent_wavevectors": 2, "frequency_cm-1": 37, "speed_km_per_s": 6.0, "lifetime_ps": 97, "percent_of_heat": 0.7}, {"branch": 3, "at": "q = (0, 0, 1/17)", "equivalent_wavevectors": 2, "frequency_cm-1": 39, "speed_km_per_s": 6.1, "lifetime_ps": 78, "percent_of_heat": 0.6}, {"branch": 3, "at": "q = (1/17, 1/7, 0)", "equivalent_wavevectors": 4, "frequency_cm-1": 53, "speed_km_per_s": 6.3, "lifetime_ps": 42, "percent_of_heat": 0.5}, {"branch": 3, "at": "q = (1/17, 1/7, 1/17)", "equivalent_wavevectors": 8, "frequency_cm-1": 67, "speed_km_per_s": 6.2, "lifetime_ps": 21, "percent_of_heat": 0.5}, {"branch": 3, "at": "q = (1/17, 0, 1/17)", "equivalent_wavevectors": 4, "frequency_cm-1": 57, "speed_km_per_s": 6.4, "lifetime_ps": 26, "percent_of_heat": 0.3}, {"branch": 3, "at": "q = (2/17, 1/7, 1/17)", "equivalent_wavevectors": 8, "frequency_cm-1": 92, "speed_km_per_s": 5.7, "lifetime_ps": 21, "percent_of_heat": 0.3}, {"branch": 3, "at": "q = (1/17, 1/7, 2/17)", "equivalent_wavevectors": 8, "frequency_cm-1": 93, "speed_km_per_s": 5.7, "lifetime_ps": 20, "percent_of_heat": 0.3}], "heat_capacity_weighted_anharmonic_linewidth_percent_of_frequency": 0.63, "cubic_forces_at_classical_thermal_displacements_percent_of_harmonic": 13, "four_phonon_percent_of_heat_carrying_phonons_scattering": 24, "tunnelling_percent_of_conductivity": 0}, "structure": {"cell": {"a": 3.279, "b": 8.683, "c": 3.155}, "sites": [["Ta", "4c", 0, 0.1455, 0.25], ["B", "4c", 0, 0.44, 0.25]], "relaxed_in": "r²SCAN", "starting_structure": "a measured one from the Crystallography Open Database"}, "ground_state": {"method": "r²SCAN", "program": "dft", "energy_above_hull_meV_per_atom": 0, "magnetic_order": "none"}, "notes_on_the_results": {"notes": ["Its phonons live so long that scattering by electrons, which is left out, may well dominate. So the conductivity may be several times too high, and fall too fast with temperature.", "The conductivity would be 70% higher without four-phonon scattering, and 13% lower in the relaxation-time approximation. The rise without four-phonon scattering is more than those collisions' share suggests, partly since it rests on modes with little other scattering, which are sampled coarsely.", "Our own correction for the longest sound waves, which phono3py's mesh samples poorly, gives 3% of the conductivity.", "A separate calculation of its harmonic spectrum, by frozen waves, found no imaginary mode at its own wavevectors."]}, "run_times": {"this_property": ["Drawing of randomly displaced supercells: 1 s on 4 vCPUs (Intel Xeon).", "r²SCAN single point, 116 runs: from 5 s (24 atoms, 72 k-points) to 43 s (32 atoms, 144 k-points) on 16 vCPUs, summing to 26 min.", "r²SCAN single point, 16 runs (16 atoms): from 9 s to 11 s (both of those: 96 k-points) on 4 vCPUs (AMD EPYC), summing to 2.7 min.", "phono3py and FourPhonon, phonon Boltzmann transport with three-phonon scattering and randomly sampled four-phonon processes, after a fit of force constants to given forces (4 atoms, 4,046 three-phonon q-points): 6.8 min on 16 vCPUs (Intel Xeon).", "Together these used 9.0 vCPU-hours."]}}